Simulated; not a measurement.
{"formula": "CrPdPt2", "space_group": "P4/mmm", "property": "magnetocrystalline anisotropy and orbital moments", "method": {"name": "r²SCAN with spin–orbit coupling, in the projected form, by second variation, summed by tetrahedra", "program": "dft", "known_error": "On 20 ferromagnetic metals in our tests, given their measured structures and orders, it had the measured easy direction for 16 and the anisotropy constant within a factor of two for 10, but another order can reverse its sign. r²SCAN has no unique form for spins that can tilt. On 60 random magnets with small cells, in the DFT code but with smearing, older PAW data and coarser k-meshes, the spin–orbit part in its multicollinear form, which we trust less, differed from the projected form's by a median of 21%, and had the other sign for 6. In the projected form, second variation came within 10% of self-consistent runs for 56 of the 58 of those that had both."}, "notes": ["In the calculated order, spins are opposed in all of the Cr–Cr pairs at 2.74 Å and in none at 3.88 Å. The real crystal's pattern can be another.", "With so heavy an element, second variation can be a third off a self-consistent result.", "The anisotropy is for 0 K, and includes the dipolar energy. We haven't tested the orbital moments against measurements.", "The remaining notes are on the crystal's structure and ground state.", "r²SCAN can give a metal moments that are too large, or that the real one lacks, and can choose the wrong order."], "structure": {"cell": {"a": 2.742, "c": 7.769}, "sites": [["Cr", "1a", 0, 0, 0], ["Pd", "1b", 0, 0, 0.5], ["Pt", "2h", 0.5, 0.5, 0.2346]], "relaxed_in": "r²SCAN", "starting_structure": "a calculated one from the Alexandria database"}, "values": {"anisotropy_constant_MJ_per_m3": -1.23, "anisotropy_energy_meV_per_magnetic_atom": -0.45, "easy_plane_at_right_angles_to": "c", "direction_is_clear_of_the_k_point_error": true, "orbital_moments_μB": {"spins along c": {"Cr": 0.047}, "spins along a": {"Cr": 0.101}}}, "ground_state": {"method": "r²SCAN", "program": "dft", "energy_above_hull_meV_per_atom": 0, "magnetic_order": "antiferromagnetic"}, "notes_on_the_results": {"notes": ["Spin–orbit coupling is added to the collinear state by second variation. In r²SCAN the spin moments within atomic spheres are Cr ±2.79 μB.", "The spins lie in the plane at right angles to c. Along c they cost 0.45 meV per magnetic atom more, so K = −1.23 MJ/m³, to within about 0.12 from the k-points and how they are summed.", "In meV per magnetic atom, the energy along a less that along c is made of −0.48 from spin–orbit coupling in second variation with smearing, −0.02 from removing the smearing and +0.04 from the dipolar fields between the atoms (without a sample's shape). Half the change in each element's spin–orbit energy is Cr +0.29, Pd −0.25, Pt −0.55. That splits what two elements cause together equally between them, and would add up to the first part if second order were exact.", "Orbital moments are means over a site's atoms, projected on orthogonalised (Löwdin) atomic orbitals, in second variation, and positive where parallel to the atom's spin.", "The dipolar part is summed over the spin density of the run without spin–orbit coupling. It leaves out each atom's field on itself, taking an atom to be all the points that lie nearest to it. With touching spheres as the atoms, it would be +0.05 meV per magnetic atom, in place of +0.04.", "In its projected form, r²SCAN sees the spin density only along the direction that is being tested, so a tilt of the spins away from that direction has no exchange field.", "The finest k-mesh has 13,824 points. The directions' energies are summed on it by tetrahedra, which have no smearing but converge more slowly with the k-mesh. The density, the spin and orbital moments and the elements' shares have a Gaussian smearing of 0.1 eV. The PAW data and the cutoff, of 627 eV, are the defaults of the DFT code."]}, "run_times": {"this_property": ["r²SCAN single point (8 atoms, 512 k-points, spin-polarised): 22 s on 4 vCPUs (Intel Xeon).", "NumPy and SciPy, dipolar sum over the spin density: 4 s on 4 vCPUs (Intel Xeon).", "r²SCAN single point with force-theorem magnetic anisotropy, continued from the converged state, 3 runs (8 atoms, 512 k-points, spin-polarised): from 73 s to 9.2 min (13,824-point k-mesh for the non-self-consistent bands) on 4 vCPUs (Intel Xeon), summing to 14 min.", "Together these used 58 vCPU-minutes."]}}